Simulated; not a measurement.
{"formula": "Rb2CaZnAs2", "space_group": "Ibam", "property": "Bader charges", "method": {"name": "r²SCAN+rVV10, with Bader's analysis of the density", "program": "our DFT code", "known_error": "In our tests on over 100 crystals, our DFT code's and VASP's mean charges of an element differed by 0.01 e in the median, and by about 0.3 e at most, in perchlorates, where our DFT code's match a calculation with all the electrons."}, "notes": ["A Bader charge is not an oxidation state: in a salt it's usually smaller, and in an alloy it also counts how the atoms share the space.", "Our own script averages the atoms' charges, and gives any maximum of the density on a bond between two like atoms of a non-metal or metalloid to those atoms.", "The remaining notes are on the crystal's structure and ground state.", "The gap in r²SCAN+rVV10 is typically 20 to 30% too narrow, by our tests."], "structure": {"cell": {"a": 6.725, "b": 15.548, "c": 6.814}, "sites": [["Rb", "8j", 0.2323, 0.3207, 0], ["Ca", "4a", 0, 0, 0.25], ["Zn", "4b", 0.5, 0, 0.25], ["As", "8j", 0.2196, 0.5885, 0]], "relaxed_in": "r²SCAN+rVV10", "starting_structure": "a calculated one from the Alexandria database"}, "values": {"mean_charges_e": {"Rb": 0.72, "Ca": 1.34, "Zn": 0.45, "As": -1.62}, "mean_basin_volumes_Å3": {"Rb": 30.8, "Ca": 15.1, "Zn": 16.8, "As": 42.3}}, "ground_state": {"method": "r²SCAN+rVV10", "program": "our DFT code", "energy_above_hull_meV_per_atom": 35, "magnetic_order": "none"}, "run_times": {"this_property": ["Our DFT code, r²SCAN+rVV10 single point with Bader charges (12 atoms, 120 k-points): 53 s on 4 vCPUs (Intel Xeon)."]}}